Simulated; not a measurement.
{"formula": "Ti5Ga3Al", "space_group": "P6_3/mcm", "property": "magnetic ordering temperature, exchange couplings and magnons", "method": {"name": "r²SCAN linear response, with a classical Monte Carlo", "program": "The DFT code and UppASD 6.0.2"}, "notes": ["The spins are turned slightly, with all the electrons free to relax, and the energy is mapped on E = −Σ J e·e over pairs of unit vectors, so a positive J favours parallel spins.", "The model leaves out anisotropy, which can hold a collinear order against a small gain.", "The Curie–Weiss temperature is much rougher than an ordering temperature, and can have the wrong sign where couplings compete.", "A coupling's neighbours are the number of such pairs that an atom of its first site has, on average.", "An element's sites are numbered as they come in the structure.", "The remaining notes are on the crystal's structure and ground state.", "r²SCAN can give a metal moments that are too large, or that the real one lacks, and can choose the wrong order."], "caution": "Some of these results are doubtful; see the notes after them.", "structure": {"cell": {"a": 7.812, "c": 5.422}, "sites": [["Ti", "4d", "1/3", "2/3", 0], ["Ti", "6g", 0.2991, 0, 0.25], ["Ga", "6g", 0.6323, 0, 0.25], ["Al", "2b", 0, 0, 0]], "relaxed_in": "r²SCAN", "starting_structure": "a calculated one from the Alexandria database"}, "values": {"neel_temperature_K": null, "mean_field_temperature_K": null, "curie_weiss_temperature_K": 63, "model_keeps_the_order": false, "magnon_bandwidth_meV": null, "mean_spins_with_what_they_induce_μB": {"Ti1": 0.61}, "chief_couplings": [{"pair": "Ti1–Ti1", "distance_Å": 2.71, "neighbours": 2, "spins": "parallel", "J_meV": 13.9}, {"pair": "Ti1–Ti1", "distance_Å": 4.51, "neighbours": 3, "spins": "opposed", "J_meV": -3.5}, {"pair": "Ti1–Ti1", "distance_Å": 5.42, "neighbours": 2, "spins": "parallel", "J_meV": 0.9}, {"pair": "Ti1–Ti1", "distance_Å": 7.05, "neighbours": 6, "spins": "opposed", "J_meV": 0.42}, {"pair": "Ti1–Ti1", "distance_Å": 8.13, "neighbours": 2, "spins": "parallel", "J_meV": -2.2}, {"pair": "Ti1–Ti1", "distance_Å": 9.51, "neighbours": 12, "spins": "parallel", "J_meV": 0.4}, {"pair": "Ti1–Ti1", "distance_Å": 10.84, "neighbours": 2, "spins": "parallel", "J_meV": -0.9}]}, "ground_state": {"method": "r²SCAN", "program": "dft", "energy_above_hull_meV_per_atom": 43, "magnetic_order": "antiferromagnetic", "kind_of_order_is_decided_in_this_method": false}, "notes_on_the_results": {"notes": ["In this calculation it is a metal.", "All of one atom's couplings add up to: Ti1 +36.0 meV. In such a sum each counts as positive where it favours this order. The model fades them out between 12 and 24 Å, and each sum is of the faded ones, though the chief couplings are given whole. In the model, parallel spins lie 9.8 meV per spin above this order, with the structure held.", "Cooled in UppASD, the model ends in a spiral or canted state, 1.2 meV per spin below this order. That gain is 6.3% of the cooled state's energy. In that state the Ti1–Ti1 pairs at 2.71 Å that are parallel in this order have a mean cosine of +0.81, and the Ti1–Ti1 pairs at 8.13 Å that are parallel in this order have a mean cosine of −0.31.", "In a classical Monte Carlo (UppASD) the cooled state orders at 82 K, against 148 K in mean field. Since that state isn't the collinear order that was calculated, neither of its temperatures is given as a value. Couplings from small turns may not hold so far from the calculated order, so they suggest only that turning some spins would lower it. Moments this small change their size as they turn, which the model leaves out, so the temperatures may be wrong by a factor of two or more.", "The response is on a k-mesh of 441 points, with a smearing of 0.1 eV.", "A metal's distant couplings converge slowly. In our test on 142 metals of up to 16 atoms, by the force theorem, a k-mesh 1.5 times as fine, with the couplings faded out by 36 Å, changed the mean-field temperature by a median 1%. It changed those stiffnesses and magnon speeds that we would give as values by a median 3%, and one in ten by over 14%, and it reversed the order's stability against small turns in 9 of the metals.", "The remaining notes are on the crystal's structure and ground state.", "The magnetic order is undecided, since the lowest states are too close to rank with confidence."]}, "run_times": {"this_property": ["r²SCAN single point (18 atoms, 80 k-points, spin-polarised, light settings): 26 s on 4 vCPUs (AMD EPYC).", "r²SCAN single point with exchange couplings (18 atoms, 441 k-points, spin-polarised): 31 min on 60 vCPUs (Intel Xeon).", "UppASD, classical Heisenberg Monte Carlo temperature scan with the model's ground state (4 spins and 1,616 couplings per cell, supercells of some thousands of spins): 12 min on 2 vCPUs (AMD EPYC).", "Together these used 32 vCPU-hours."]}}